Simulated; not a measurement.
{"formula": "Mg6Rh5Ag", "space_group": "Cmmm", "property": "optical response and colour of a metal", "method": {"name": "r²SCAN", "program": "dft", "known_error": "In our tests on 21 metals, its reflectance near 633 nm missed the measured one by 4 percentage points in the median, but by 19 to 28 in copper, TiN and AuAl₂, and in an earlier test by 38 in VN."}, "notes": ["The spectrum is that of independent particles, without local fields or spin–orbit coupling. The free electrons' damping isn't calculated, but taken as 0.1 eV. The transitions between bands are smeared by 0.1 eV, and their lifetimes, which would smooth peaks and dips, are left out.", "A reflectance is a flat surface's at normal incidence, and the colour is that of its mirror reflection in daylight. They and ε are means over polarisations. The film is free-standing and has that mean ε, and the sunlight is AM1.5G. The sphere is far smaller than the wavelength, and a value for a range is a mean over photon energy.", "The lowest plasmon is taken as the first energy at which ε₁ rises through zero with an ε₂ under 2, or under 5 if that zero is sharp. The strongest peak of energy loss can lie far higher. Over 8 eV ε₁ often grazes zero, so the plasmon can be many eV wide, and another zero could have counted. Its energy hasn't been tested against measurement."], "structure": {"cell": {"a": 4.393, "b": 13.183, "c": 6.273}, "sites": [["Mg", "4k", 0, 0, 0.2388], ["Mg", "8n", 0, 0.3287, 0.2447], ["Rh", "2b", 0.5, 0, 0], ["Rh", "4i", 0, 0.1649, 0], ["Rh", "4j", 0, 0.1632, 0.5], ["Ag", "2c", 0.5, 0, 0.5]], "relaxed_in": "r²SCAN", "starting_structure": "a calculated one from the Alexandria database"}, "values": {"unscreened_plasma_energy_of_free_electrons_eV": 5.2, "least_unscreened_plasma_energy_over_polarisations_eV": 4.76, "polarisation_of_plasmon_and_onset": "along a", "lowest_plasmon_eV": 14.84, "interband_onset_eV": null, "reflectance_percent": {"450 nm": 53, "550 nm": 59, "633 nm": 62, "650 nm": 62}, "permittivity_at_633_nm": {"ε1": -8.2, "ε2": 17}, "interband_ε2": {"0.5 eV": 58, "0.75 eV": 32, "1 eV": 22, "1.25 eV": 20, "1.5 eV": 20, "2 eV": 16, "3 eV": 8.5, "5 eV": 5.2}, "plasmonic_quality_−ε1/ε2_at_633_nm": 0.49, "colour_CIELAB": {"L*": 82, "a*": 0, "b*": 6, "C*": 6}, "sunlight_absorbed_by_an_opaque_piece_percent": 35, "daylight_through_a_10_nm_film_percent": 30, "width_of_hyperbolic_range_eV": 0.0, "absorption_of_a_small_sphere_in_water_um2_per_um3": {"400 to 700 nm": 23, "700 to 1350 nm": 5.9}, "mean_interband_ε2_from_800_to_2500_nm": 27}, "ground_state": {"method": "r²SCAN", "program": "dft", "energy_above_hull_meV_per_atom": 0, "magnetic_order": "none"}, "notes_on_the_results": {"notes": ["The free electrons' plasma energy is 5.20 eV (5.5 along a, 5.3 along b and 4.8 along c). The plasmon is given for light polarised along a, where the crystal conducts best. That polarisation's ε₁ first rises through zero at 4.19 eV, but with an ε₂ of 6.2 that is too damped to count as a plasmon. The lowest zero that is sharp, or has little loss, is the plasmon at 14.84 eV.", "For light polarised along a, the ε₂ of the transitions between bands is already over 1 at 0.3 eV, the lowest energy that is looked at, so no onset is given. A clear window, in which it stays under 1 just above the plasmon, is looked for only where the plasmon lies under 5 eV.", "The absorption of a small sphere of it in water has no strong, clear peak between 0.5 and 5 eV, but rises to 101 μm² per μm³ by 5 eV. The sphere's plasmon needs ε₁ near −3.5 and a small ε₂.", "From 6.59 eV to 6.81 eV, ε₁ is negative for one polarisation and positive for another, and that is the widest of several such stretches. But to count as hyperbolic it has to be larger in size than ε₂ in both, and no such range is 0.05 eV wide. Within that stretch it comes nearest at 6.69 eV, where ε is 0.11 + 2.3i along a, 0.12 + 2.3i along b and −0.12 + 2.3i along c."]}, "run_times": {"this_property": ["r²SCAN single point with independent-particle optics (12 atoms, 320 k-points, 80-point k-mesh for the optics, 165 bands, k·p interpolation between the k-points): 1.9 min on 4 vCPUs (AMD EPYC)."]}}